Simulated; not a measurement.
{"formula": "Cs2AuTaS4", "space_group": "Fddd", "property": "Mössbauer parameters", "of": {"nucleus": "197Au"}, "method": {"name": "r²SCAN+rVV10", "program": "dft", "known_error": "Those of linear gold(I) were 11 to 38% too small, and those of square-planar gold(III) up to 1.9 mm/s off, most of all where the measured one is near zero."}, "notes": ["Spin–orbit coupling is left out, which can move the gradients at and beside Au and Ta. In our tests it moved some heavy elements' by next to nothing, and Bi's in Bi₂Se₃ by over half.", "The line was fitted to shifts from −1.47 to +2.45 mm/s, so one outside that range may be further off.", "The remaining notes are on the crystal's structure and ground state.", "The gap in r²SCAN+rVV10 is typically 20 to 30% too narrow, by our tests."], "structure": {"origin_choice": 2, "cell": {"a": 5.834, "b": 14.07, "c": 24.403}, "sites": [["Cs", "16g", 0.125, 0.125, 0.4448], ["Au", "8a", 0.125, 0.125, 0.125], ["Ta", "8b", 0.125, 0.125, 0.625], ["S", "32h", 0.0942, 0.2785, 0.9299]], "relaxed_in": "r²SCAN+rVV10", "starting_structure": "a calculated one, made by putting other elements into a structure from the Materials Project or the Crystallography Open Database and relaxing it with the learned potential PET-OMat"}, "values": {"sites": {"Au": {"isomer_shift_mm_per_s": null, "quadrupole_splitting_mm_per_s": -1.47, "Vzz_1e21_V_per_m2": -13.9, "asymmetry": 0.11, "Vzz_axis": "along a"}}}, "ground_state": {"method": "r²SCAN+rVV10", "program": "dft", "energy_above_hull_meV_per_atom": 19, "magnetic_order": "none"}, "notes_on_the_results": {"notes": ["The parameters are for atoms at rest. Velocities are for the γ ray of 77.3 keV. The splitting has the sign of eQVzz, for the ground level's tabulated quadrupole moment Q of +547 mb (Stone, IAEA, INDC(NDS)-0833, 2021).", "At Au the isomer shift comes out as −1.59 mm/s.", "By Löwdin's projections in the DFT code, Au's d orbitals hold 9.66 electrons, and dxy + dx²−y² − (dxz + dyz)/2 − dz² is +0.06, with z along the axis of Vzz. These counts move charge from anions to cations, so they compare only between sites with like neighbours, and to about 0.03 electron. A positive imbalance makes Vzz more positive, but uneven p orbitals, which aren't counted, often outweigh it.", "The isomer shift is against a source in Pt, from the density at the nucleus by a straight line that is fitted to the measured shifts of 12 sites. It misses those by nearly a fifth of their range, so the shift isn't given as a value."]}, "run_times": {"this_property": ["r²SCAN+rVV10 single point with electric field gradients (16 atoms, 80 k-points): 28 s on 4 vCPUs (Intel Xeon).", "r²SCAN+rVV10 single point (16 atoms, 80 k-points): 23 s on 16 vCPUs (Intel Xeon).", "Together these used 8.0 vCPU-minutes."]}}